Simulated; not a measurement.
{"formula": "Li2O2", "space_group": "C2/m", "property": "relaxed structure and formation energy", "method": {"name": "r²SCAN", "program": "dft", "known_error": "On oxides and halides in our tests, it missed measured formation enthalpies by 0.07 eV per atom and volumes by 1% on average. Its competing phases and elements may have used any of our builds. Put on one zero, their energies agreed within 0.13 meV per atom in nine of ten, but about one magnetic run in fifty ended in another state."}, "notes": ["A learned potential took the relaxation's first steps, and DFT finished it. No distortion of lower symmetry was looked for, except any that an order of spins or orbitals brings, so the crystal may be unstable against one.", "The hull is built from a list of measured and predicted phases of these elements, in the same method. Most of those were relaxed by a learned potential and then loosely by DFT, which in a few left the potential's cell as it was.", "The formation energy is relative to bcc Li and O₂ molecules.", "The gap in r²SCAN is typically 20 to 30% too narrow, by our tests."], "structure": {"cell": {"a": 5.631, "b": 3.473, "c": 3.885, "beta": 112.48}, "sites": [["Li", "4i", 0.2167, 0, 0.2509], ["O", "4i", 0.1133, 0, 0.6837]], "relaxed_in": "r²SCAN", "before_relaxation": {"source": "a calculated one from the Alexandria database", "space_group": "C2/m", "cell": {"a": 5.772, "b": 3.539, "c": 3.947, "beta": 112.95}, "sites": [["Li", "4i", 0.2169, 0, 0.2506], ["O", "4i", 0.1138, 0, 0.6832]]}}, "values": {"formation_energy_eV_per_atom": -1.505, "energy_above_hull_meV_per_atom": 22, "cohesive_energy_eV_per_atom": 3.71, "band_gap_eV": 3.28, "gap_is_direct": false, "least_direct_gap_eV": 3.49, "density_g_per_cm3": 2.17, "volume_Å3_per_atom": 8.78, "magnetic_order": "none", "dimensions_of_bonding": 3, "is_polar": false, "nearest_neighbours_Å": {"O–O": 1.51, "Li–O": 1.95}, "neighbours": {"Li": "5 O at 1.95 to 2.05 Å", "O": "1 O at 1.51 Å and 5 Li at 1.95 to 2.05 Å"}, "shortest_distances_of_other_pairs_Å": {"Li–Li": 2.47}, "lowest_mixture_of_other_formulas": [{"formula": "Li2O", "space_group": "Fm-3m", "share_of_atoms": 0.75, "formation_energy_eV_per_atom": -1.982, "structure_is_from": "the Materials Project"}, {"formula": "O2", "space_group": "C2/m", "share_of_atoms": 0.25, "formation_energy_eV_per_atom": -0.028, "structure_is_from": "the Materials Project"}], "energy_above_that_mixture_meV_per_atom": -12}, "measured": ["Measured on Li2O2 (hexagonal, P63/mmc): density 2.31 g/cm³ (298 K).", "Measured on Li2O2 (P63/mmc): density 2.3 g/cm³.", "Measured on Li2O2 (hexagonal, P63/mmc): density 2.36 g/cm³.", "Measured on Li2O2 (P63/mmc): formation enthalpy -640 kJ/mol.", "Measured on Li2O2 (P63/mmc): formation enthalpy -633 kJ/mol (298 K).", "Measured on Li2O2 (P63/mmc): optical gap 3.0 eV (powder, 295 K, UV/Vis diffuse reflectance).", "Measured on LiO (P63/mmc): volume 8.37 Å³/atom (diffraction).", "Measured on LiO (P63/mmc): volume 8.47 Å³/atom (diffraction)."], "notes_on_the_results": {"notes": ["Through its 5 O, Li shares edges with 6 Li, and corners with 8 Li (Li–O–Li 115 to 149°).", "The crystal lies 22 meV per atom above another structure of this formula, one from the Materials Project in space group P6_3/mmc. That structure has a formation energy of −1.528 eV per atom and 8.0 Å³ per atom, and is listed with 8 atoms in its primitive cell. On its own mesh of k-points, that structure's gap is 2.8 eV in r²SCAN.", "No moments survive from a start with parallel spins.", "The band gap is indirect, from the zone-boundary point k = (1, 0, 0) to the zone-boundary point k = (0, 0, 0.5). The least direct gap lies at the zone-boundary point k = (0, 0, 0.5). Here k is in the reciprocal axes of the conventional cell."]}, "run_times": {"relaxation_and_ground_state": ["The learned potential PET-MAD, first guess at the structure, which DFT may not use (4 atoms): 15 s on 4 vCPUs (AMD EPYC).", "r²SCAN single point, 2 runs (4 atoms): 6 s (240 k-points, spin-polarised) and 6 s (1,089 k-points) on 4 vCPUs (AMD EPYC).", "r²SCAN relaxation (4 atoms, 240 k-points, 7 steps): 6 s on 4 vCPUs (AMD EPYC).", "r²SCAN single point with band energies, 3 runs (4 atoms, 245 k-points): from 4 s (bands at 21 k-points) to 7 s (bands at 401 k-points) on 4 vCPUs (AMD EPYC), summing to 15 s.", "Together these used 3.2 vCPU-minutes."]}}